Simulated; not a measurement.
{"title": "Al dissolved in Ni₂Si", "series": ["Al in silicides, between the sites", "Al in silicides, on a metal's site", "Al in silicides, on a non-metal's site", "Guests in Ni₂Si, between the sites", "Guests in Ni₂Si, on the Ni site", "Guests in Ni₂Si, on the Si site"], "method": "Plane-wave PAW DFT in our DFT code, in a neutral periodic cell of the ideal crystal, of fixed size, at 0 K, with no zero-point energy or spin–orbit coupling. The learned potential PET-OMat-S 1.0 proposed starting structures, and gives none of the values. r²SCAN relaxed them with quicker settings: a 2×2×2 k-mesh, a smearing of 0.2 eV, coarser grids, larger cores for a host's late metals, and plane waves that fade out around 390 eV. r²SCAN's energies are single points at those structures, on a 7×7×6 mesh (interpolated from a coarser one) with that cutoff at 510 eV and a search for lower electronic and magnetic states, and are extrapolated from a smearing of 0.1 eV to none. PBEsol, RPBE and optB86b-vdW gave single points on the coarse mesh, with spin only where r²SCAN has moments and with those structures stretched to each one's own lattice, and take r²SCAN's correction for the mesh.", "definitions": "A solution energy is that of putting one guest atom in the crystal, and is positive where that costs energy. The guest comes from face-centred cubic Al. A removed host atom goes to a reservoir at either of two limits. Each is where the host meets that pure element (face-centred cubic Ni; diamond-cubic Si) or, if that comes first, where the other element's vacancies cost nothing. Each method has its own limits, which are named as in r²SCAN. These are outer bounds, which ignore antisites, the host's other compounds and any that the guest would form. A relaxation volume is by how much the defect would swell the crystal at a fixed shape (which the bulk modulus also assumes), from the cell's pressure. The strain energy is roughly what that swelling would take off the solution energy, and hasn't been taken off. A route's highest saddle includes the making of any vacancy, and so is its activation energy in equilibrium, along its easiest direction. Routes and sites that aren't listed aren't compared, and may be lower.", "known_errors": "These solution energies haven't been checked against measurements. Interstitials' barriers in compounds haven't been checked against measurements. In compounds, activation energies were on average 51% off the measured ones, and 9 of 10 were too high. That misses our mark for the values. In tests, a final mesh 1.6 times as dense moved 9 solution energies by 0.03 eV on average (0.9% of their size, and 0.06 eV at most). Cells of twice the size moved 15 solution energies by 0.05 eV on average (1.4% of their size, and 0.19 eV at most). VASP in our DFT code's place moved 9 solution energies by 0.01 eV on average (0.3% of their size, and 0.03 eV at most).", "host": {"name": "Ni₂Si", "structure": "Co₂Si type", "space_group": "Pnma (62)", "r²SCAN lattice constants, Å": [4.93, 3.698, 7.01], "r²SCAN bulk modulus, GPa": 219, "supercell": "96 sites, at least 10.19 Å from their images", "formation energy, eV per atom": {"r²SCAN": -0.53, "PBEsol": -0.62, "RPBE": -0.51, "optB86b-vdW": -0.54}, "r²SCAN mean Bader charges, e": {"Ni": -0.28, "Si": 0.56}, "r²SCAN chemical potentials, in eV from the pure elements'": {"Ni-rich": {"Ni": 0.0, "Si": -1.58}, "Si-rich": {"Ni": -0.79, "Si": 0.0}}}, "sites": {"on the Ni site": {"solution energy, eV": {"against pure Ni": {"r²SCAN": 0.75, "PBEsol": 0.85, "RPBE": 0.8, "optB86b-vdW": 0.85}, "Ni-rich": {"r²SCAN": 0.75, "PBEsol": 0.85, "RPBE": 0.8, "optB86b-vdW": 0.85}, "Si-rich": {"r²SCAN": -0.04, "PBEsol": -0.09, "RPBE": 0.02, "optB86b-vdW": 0.04}}, "agreement": "r²SCAN, PBEsol, RPBE and optB86b-vdW put its value against pure Ni from 0.75 to 0.85 eV, a spread of 13% of r²SCAN's value.", "in r²SCAN": {"guest's nearest atoms' distances, Å": {"Ni": [2.41, 2.46, 2.49, 2.53, 2.53, 2.54, 2.54, 2.69], "Si": [2.52, 2.52, 2.6, 2.6, 2.68, 3.11]}, "guest's Bader charge, e": 2.22, "guest's Bader volume, Å³": 4.3, "guest's moment, μB": 0.0, "relaxation volume, Å³": 4.6, "those distances in the perfect crystal, Å": {"Si": [2.32, 2.32, 2.39, 2.55, 2.55], "Ni": [2.54, 2.54, 2.54, 2.54, 2.56, 2.61, 2.69, 2.69]}, "guest's distance from the site, Å": 0.2, "largest move of a host atom, Å": 0.16, "strain energy of the fixed cell, eV": 0.01, "atoms around the guest (x y z from it, Å)": "Ni 0.69 0.00 2.31; Ni 2.42 0.00 0.41; Ni -2.46 0.00 0.40; Si -1.33 -1.95 -0.88; Si -1.33 1.95 -0.88; Ni 1.32 1.79 -1.18; Ni 1.32 -1.79 -1.18; Ni -1.01 -1.85 1.41; Ni -1.01 1.85 1.41; Si 1.32 1.92 1.15; Si 1.32 -1.92 1.15; Si 0.83 0.00 -2.55; Ni -1.78 0.00 -2.01; Si -1.61 0.00 2.65", "each Wyckoff site's energy over the lowest, with the quicker settings, eV": [["4c", 0.0], ["4c", 0.36]]}}, "on the Si site": {"solution energy, eV": {"against pure Si": {"r²SCAN": -0.05, "PBEsol": 0.16, "RPBE": -0.07, "optB86b-vdW": -0.07}, "Ni-rich": {"r²SCAN": -1.63, "PBEsol": -1.72, "RPBE": -1.61, "optB86b-vdW": -1.68}, "Si-rich": {"r²SCAN": -0.05, "PBEsol": 0.16, "RPBE": -0.07, "optB86b-vdW": -0.07}}, "agreement": "r²SCAN, PBEsol, RPBE and optB86b-vdW put its value against pure Si from -0.07 to 0.16 eV, a spread of 460% of r²SCAN's value, and differ on its sign.", "in r²SCAN": {"guest's nearest atoms' distances, Å": {"Ni": [2.35, 2.35, 2.36, 2.38, 2.38, 2.4, 2.44, 2.59, 2.59, 2.63], "Si": [3.03]}, "guest's Bader charge, e": 2.05, "guest's Bader volume, Å³": 4.9, "guest's moment, μB": 0.0, "relaxation volume, Å³": 1.6, "those distances in the perfect crystal, Å": {"Ni": [2.29, 2.29, 2.29, 2.3, 2.32, 2.32, 2.39, 2.55, 2.55, 2.68]}, "guest's distance from the site, Å": 0.05, "largest move of a host atom, Å": 0.08, "strain energy of the fixed cell, eV": 0.0, "atoms around the guest (x y z from it, Å)": "Ni 0.65 1.90 1.23; Ni 0.65 -1.90 1.23; Ni -0.12 0.00 -2.36; Ni -1.22 -1.92 -0.70; Ni -1.22 1.92 -0.70; Ni 2.37 0.00 0.36; Ni -0.79 0.00 2.31; Ni 1.26 1.87 -1.28; Ni 1.26 -1.87 -1.28; Ni -2.60 0.00 0.37; Si -2.36 0.00 -1.90; Si 2.45 0.00 -1.92; Si -1.97 -1.84 1.56; Si -1.97 1.84 1.56; Ni 1.68 0.00 2.82"}}, "added, as an interstitial": {"solution energy, eV": {"r²SCAN": 3.03, "PBEsol": 3.06, "RPBE": 2.72, "optB86b-vdW": 2.89}, "agreement": "r²SCAN, PBEsol, RPBE and optB86b-vdW put it from 2.72 to 3.06 eV, a spread of 11% of r²SCAN's value.", "in r²SCAN": {"form": "The guest is on a site of Si, 0.02 Å from its centre. Empty or shared site: Ni (3.3 Å from the guest). An atom of Si (2.6 Å from the guest) lies off the sites, 2.05 Å from an atom of Ni. An atom of Ni (4.3 Å from the guest) lies off the sites, 2.05 Å from an atom of Si.", "guest's nearest atoms' distances, Å": {"Ni": [2.34, 2.37, 2.37, 2.39, 2.39, 2.52, 2.57, 2.58, 2.58, 2.61], "Si": [2.61]}, "guest's Bader charge, e": 2.1, "guest's Bader volume, Å³": 4.7, "guest's moment, μB": 0.0, "relaxation volume, Å³": 19.9, "atoms around the guest (x y z from it, Å)": "Ni -0.18 0.00 2.34; Ni -1.25 -1.90 0.67; Ni -1.25 1.90 0.67; Ni 0.58 1.94 -1.27; Ni 0.58 -1.94 -1.27; Ni -0.73 0.00 -2.42; Ni 2.56 0.00 -0.17; Ni 1.23 -1.90 1.24; Ni 1.23 1.90 1.24; Ni -2.58 0.00 -0.39; Si 1.58 0.00 -2.08; Si 2.29 0.00 2.02; Si -2.43 0.00 1.88; Si -1.97 -1.83 -1.60; Si -1.97 1.83 -1.60", "strain energy of the fixed cell, eV": 0.27}}}, "compared": {"Ni-rich": {"lowest of these sites": {"r²SCAN": "Si site", "PBEsol": "Si site", "RPBE": "Si site", "optB86b-vdW": "Si site"}, "each route's highest saddle over the guest on its lowest site, eV": {"as an interstitial": {"r²SCAN": 5.89, "PBEsol": 6.08, "RPBE": 5.39, "optB86b-vdW": 5.68}, "by Ni vacancies": {"r²SCAN": 4.72, "PBEsol": 5.0, "RPBE": 4.58, "optB86b-vdW": 4.81}}, "lowest of these routes": {"r²SCAN": "by Ni vacancies", "PBEsol": "by Ni vacancies", "RPBE": "by Ni vacancies", "optB86b-vdW": "by Ni vacancies"}}, "Si-rich": {"lowest of these sites": {"r²SCAN": "Si site", "PBEsol": "Ni site", "RPBE": "Si site", "optB86b-vdW": "Si site"}, "each route's highest saddle over the guest on its lowest site, eV": {"as an interstitial": {"r²SCAN": 4.31, "PBEsol": 4.46, "RPBE": 3.84, "optB86b-vdW": 4.07}, "by Ni vacancies": {"r²SCAN": 1.56, "PBEsol": 1.5, "RPBE": 1.5, "optB86b-vdW": 1.59}}, "lowest of these routes": {"r²SCAN": "by Ni vacancies", "PBEsol": "by Ni vacancies", "RPBE": "by Ni vacancies", "optB86b-vdW": "by Ni vacancies"}}}, "run_times": ["r²SCAN relaxation of the perfect supercell, in our DFT code (96 atoms): 31 s on 16 vCPUs (AMD EPYC).", "r²SCAN single points at the full cutoff, on the fine mesh with a search for lower electronic states, and on the coarse mesh, in our DFT code, 10 runs (96 to 97 atoms): 29 to 36 s each on one H100.", "single points in PBEsol, RPBE, optB86b-vdW, in our DFT code, 4 runs (96 to 97 atoms): 11 to 32 s each on one H100.", "relaxations of a reference crystal or molecule in each functional, in our DFT code, 8 runs (1 to 12 atoms): 6 to 52 s each on 8 vCPUs (AMD EPYC, Intel Xeon).", "a search for single sites' forms with the learned potential PET-OMat-S 1.0, which only proposes structures, 2 runs (96 atoms): 54 to 80 s each on 4 vCPUs (AMD EPYC, Intel Xeon).", "r²SCAN relaxations of one site, in our DFT code, 2 runs (96 atoms): 39 to 75 s each on 8 vCPUs (AMD EPYC 9755).", "a search for forms and paths with the learned potential PET-OMat-S 1.0, which only proposes structures (97 atoms): 1,559 s on 8 vCPUs (AMD EPYC).", "a stretch of the search for the lowest path, which is many r²SCAN relaxations and elastic bands, in our DFT code (97 atoms): 512 s on one H100."]}